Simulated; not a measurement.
{"formula": "Sc2Au2GeSi", "space_group": "Pm", "property": "relaxed structure and formation energy", "method": {"name": "r²SCAN", "program": "our DFT code", "known_error": "On alloys and other crystals with few anions or none in our tests, it missed measured formation enthalpies by 0.05 eV per atom and volumes by 1.5% on average. Its competing phases and elements may have used any of our builds. Put on one zero, their energies agreed within 0.13 meV per atom in nine of ten, but about one magnetic run in fifty ended in another state."}, "notes": ["A learned potential took the relaxation's first steps, and DFT finished it. No distortion of lower symmetry was looked for, except any that an order of spins or orbitals brings, so the crystal may be unstable against one.", "The values with spin–orbit coupling rest on a further run, with no atom moved. All the others leave it out. In our tests on six compounds, our DFT code and VASP differed by 0.01 eV per atom on average in the coupling's effect on the formation energy.", "The hull is built from a list of measured and predicted phases of these elements, in the same method. Most of those were relaxed by a learned potential and then loosely by DFT, which in a few left the potential's cell as it was.", "In our tests the cohesive energies of 22 transition metals missed by 0.4 eV per atom on average, and a compound carries its elements' errors in proportion.", "A label such as Sc1 counts that element's sites, in the structure's order.", "The formation energy is relative to hcp Sc (ferromagnetic in r²SCAN, unlike the real metal; the moments lower that metal by about 40 meV per Sc atom), fcc Au, diamond Ge and diamond Si.", "Our list of phases has no other structure of this formula, so none was compared.", "Its band edges weren't searched for again with spin–orbit coupling, so its gap with that may be too wide. Its two gaps alone don't show whether spin–orbit coupling has inverted the bands.", "In an intermetallic compound, boride, carbide or silicide of a transition metal, the gap in r²SCAN can be too wide as well as too narrow.", "With spin–orbit coupling a gap in r²SCAN is usually too narrow, unless the bands are inverted, so it needn't be nearer the real one than the gap without."], "caution": "Some of these results are doubtful; see the notes after them.", "structure": {"cell": {"a": 10.73, "b": 4.38, "c": 10.731, "beta": 109.47}, "sites": [["Sc", "1a", 0, 0, 0], ["Sc", "1a", 0.2458, 0, 0.7461], ["Sc", "1a", 0.4953, 0, 0.4972], ["Sc", "1a", 0.7422, 0, 0.2465], ["Sc", "1b", 0.1192, 0.5, 0.3755], ["Sc", "1b", 0.3704, 0.5, 0.1206], ["Sc", "1b", 0.6247, 0.5, 0.8731], ["Sc", "1b", 0.869, 0.5, 0.6209], ["Au", "1a", 0.2492, 0, 0.4973], ["Au", "1a", 0.4932, 0, 0.2502], ["Au", "1a", 0.7529, 0, 0.0026], ["Au", "1a", 0.9956, 0, 0.7474], ["Au", "1b", 0.1224, 0.5, 0.1296], ["Au", "1b", 0.3727, 0.5, 0.8668], ["Au", "1b", 0.6163, 0.5, 0.6182], ["Au", "1b", 0.864, 0.5, 0.3673], ["Ge", "1a", 0.4971, 0, 0.9971], ["Ge", "1a", 0.7459, 0, 0.7478], ["Ge", "1a", 0.9944, 0, 0.4965], ["Ge", "1b", 0.1221, 0.5, 0.8738], ["Si", "1a", 0.2458, 0, 0.2486], ["Si", "1b", 0.3708, 0.5, 0.6217], ["Si", "1b", 0.6185, 0.5, 0.3713], ["Si", "1b", 0.8723, 0.5, 0.1235]], "relaxed_in": "r²SCAN", "before_relaxation": {"source": "a calculated one from the Open Quantum Materials Database", "space_group": "Pm", "cell": {"a": 10.803, "b": 4.41, "c": 10.804, "beta": 109.47}, "sites": [["Sc", "1a", 0, 0, 0], ["Sc", "1a", 0.2472, 0, 0.7459], ["Sc", "1a", 0.4972, 0, 0.4977], ["Sc", "1a", 0.7449, 0, 0.2475], ["Sc", "1b", 0.122, 0.5, 0.3751], ["Sc", "1b", 0.3723, 0.5, 0.1224], ["Sc", "1b", 0.6248, 0.5, 0.8731], ["Sc", "1b", 0.8703, 0.5, 0.6208], ["Au", "1a", 0.2513, 0, 0.4973], ["Au", "1a", 0.4961, 0, 0.2514], ["Au", "1a", 0.7527, 0, 0.0026], ["Au", "1a", 0.9969, 0, 0.7477], ["Au", "1b", 0.1232, 0.5, 0.1286], ["Au", "1b", 0.3732, 0.5, 0.868], ["Au", "1b", 0.6178, 0.5, 0.6186], ["Au", "1b", 0.8674, 0.5, 0.3678], ["Ge", "1a", 0.4978, 0, 0.998], ["Ge", "1a", 0.7469, 0, 0.748], ["Ge", "1a", 0.997, 0, 0.497], ["Ge", "1b", 0.1229, 0.5, 0.8738], ["Si", "1a", 0.2475, 0, 0.2483], ["Si", "1b", 0.3722, 0.5, 0.6222], ["Si", "1b", 0.6214, 0.5, 0.3722], ["Si", "1b", 0.873, 0.5, 0.1232]]}}, "values": {"formation_energy_eV_per_atom": -0.758, "energy_above_hull_meV_per_atom": 38, "cohesive_energy_eV_per_atom": 4.67, "band_gap_eV": 0.43, "gap_is_direct": true, "least_direct_gap_eV": 0.43, "density_g_per_cm3": 8.17, "volume_Å3_per_atom": 19.81, "magnetic_order": "none", "formation_energy_with_spin_orbit_eV_per_atom": -0.793, "band_gap_with_spin_orbit_eV": 0.27, "least_direct_gap_with_spin_orbit_eV": 0.27, "dimensions_of_bonding": 3, "is_polar": true, "nearest_neighbours_Å": {"Au–Si": 2.62, "Sc–Au": 2.64, "Au–Ge": 2.68}, "neighbours": {"Sc1 and Sc6": "4 Au at 2.66 to 2.73 Å, 3 Si at 3.06 to 3.11 Å and 3 Ge at 3.07 to 3.14 Å", "Sc2 and Sc7": "4 Au at 2.67 to 2.71 Å, 2 Si at 3.09 to 3.13 Å and 4 Ge at 3.08 to 3.11 Å", "Sc3": "4 Au (2 at 2.64 and 2 at 2.65 Å), 5 Si at 3.09 Å and 1 Ge at 3.10 Å", "Sc4 and Sc5": "4 Au at 2.65 to 2.71 Å, 2 Ge at 3.06 to 3.11 Å and 4 Si at 3.08 to 3.12 Å", "Sc8": "4 Au (2 at 2.69 and 2 at 2.70 Å), 5 Ge (4 at 3.10 and 1 at 3.13 Å) and 1 Si at 3.10 Å", "Au1, Au2 and Au5": "4 Sc at 2.64 to 2.69 Å, 3 Si at 2.65 to 2.67 Å and 1 Ge at 2.73 to 2.74 Å", "Au3, Au7 and Au8": "2 Si at 2.65 to 2.66 Å, 4 Sc at 2.65 to 2.71 Å and 2 Ge at 2.71 to 2.73 Å", "Au4": "4 Ge (1 at 2.68 and 3 at 2.69 Å) and 4 Sc at 2.69 Å", "Au6": "1 Si at 2.62 Å, 4 Sc (2 at 2.67, 1 at 2.68 and 1 at 2.73 Å) and 3 Ge (2 at 2.70 and 1 at 2.72 Å)", "Ge1, Ge2, Ge3 and Ge4": "4 Au at 2.68 to 2.74 Å and 6 Sc at 3.06 to 3.14 Å", "Si1, Si2, Si3 and Si4": "4 Au at 2.62 to 2.67 Å and 6 Sc at 3.06 to 3.13 Å"}, "lowest_mixture_of_other_formulas": [{"formula": "ScAuGe", "space_group": "P6_3mc", "share_of_atoms": 0.5, "formation_energy_eV_per_atom": -0.786, "structure_is_from": "the Materials Project"}, {"formula": "ScAuSi", "space_group": "P-6m2", "share_of_atoms": 0.5, "formation_energy_eV_per_atom": -0.805, "structure_is_from": "the Materials Project"}], "energy_above_that_mixture_meV_per_atom": 38}, "notes_on_the_results": {"notes": ["With a gap as narrow as this crystal's, r²SCAN can put the wrong valley lowest, as it does in Ge.", "No moments survive from a start with parallel spins.", "The band gap is direct, at Γ. The conduction bands are as low at the zone-boundary point k = (0, 0.5, 0), to within 0.01 eV. Here k is in the reciprocal axes of the conventional cell."]}, "run_times": {"relaxation_and_ground_state": ["The learned potential PET-MAD, first guess at the structure, which DFT may not use (24 atoms): 16 s on 4 vCPUs (AMD EPYC).", "Our DFT code, r²SCAN single point, 3 runs (24 atoms): from 29 s (24 k-points, spin-polarised) to 54 s (84 k-points) on 16 vCPUs (Intel Xeon), summing to 1.9 min.", "Our DFT code, r²SCAN single point (24 atoms, 24 k-points): 70 s on 4 vCPUs (Intel Xeon).", "Our DFT code, r²SCAN relaxation (24 atoms, 40 k-points, 4 steps): 30 s on 16 vCPUs (Intel Xeon).", "Our DFT code, r²SCAN single point with band energies, 2 runs (24 atoms, 48 k-points): 27 s (bands at 20 k-points) and 42 s (bands at 96 k-points) on 16 vCPUs.", "Our DFT code, r²SCAN+SOC single point with band energies (24 atoms, 24 k-points, bands at 13 k-points): 97 s on 16 vCPUs (Intel Xeon).", "Together these used 88 vCPU-minutes."]}}